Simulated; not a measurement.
{"material": "amorphous Zn₀.₈Ba₀.₂O₁ on 4H-SiC", "family": "amorphous insulators on GaN and silicon carbide", "design": {"channel": "4H-SiC", "host": "Zn", "guest": "Ba", "share": 0.2, "nitrogen": 0}, "what": "one periodic stack of amorphous Zn₀.₈Ba₀.₂O₁ and 4H-SiC(0001), with two interfaces", "formula": "Ba12Zn48C120H24O72Si120", "method": "Quenched from the melt with the learned potential PET-MAD, and partly relaxed in r²SCAN with the channel's inner planes held. The barriers use this stack's line-up, HSE06 edges for the channel, and dielectric-dependent PBE0 edges for the vibrating glass. The channel is two mirrored halves, whose backs are capped with hydrogen and face each other across a gap.", "check_against_measurements": {"summary": "Barriers for holes were compared with 18 photoemission values from three groups, mostly of simple oxides on GaN. A change of insulator within one group's values was 0.63 eV off, against 1.03 eV for predicting no change, but among the metal oxides alone it was hardly better than predicting no change. Barriers for electrons failed the same check (1.6 eV off, no better than no change), and oxynitrides, the interface's own dipole and the other properties are unchecked.", "properties": {"barrier for holes": {"bar": "missed, with an error in a change of 0.63 eV, where 0.5 was allowed and predicting no change gives 1.03", "least_change_taken_as_resolved": "0.65 eV"}}, "failed": {"barrier for electrons": "an error in a change of 1.63 eV, against a bar of 0.50 and 1.60 for predicting no change"}}, "known_limit": "Against 12 measured cases on GaN and SiC, ten of this method's conduction edges were within about 0.8 eV, as often high as low. MgO's was about 3 eV too low, and that of an oxide of Al and Ti 1.5 eV too high. So a change in the barrier for electrons between insulators was no better than predicting none.", "caveats": ["By our own rule, a cell is partly crystallised if its cations' strongest Bragg peak is over half a perfect crystal's. Glassy ones have 0.15 to 0.4 of it, and some lie between.", "The hybrid's gaps of these glasses can miss those of real films by about 2 eV either way. Silica's is 9.9 eV against a measured 8.9 (Afanas'ev and Stesmans, 2000), and MgO's barriers on GaN are 2.3 eV for holes and 0.1 for electrons, against a measured 1.2 and 2.8 (Supardan and colleagues, 2019)."], "quench_ps": 14.7, "partly_crystallised": false, "strongest_bragg_peak_of_the_cations": 0.221, "barriers_ev": {"electrons": -1.322, "holes": 1.767}, "r2scan_gap_at_one_k_point_ev": 1.068, "largest_force_left_ev_angstrom": 0.129, "structure_from_learned_potential": {"lattice_angstrom": [[9.228, 5.328, 0.0], [-9.228, 5.328, 0.0], [0.0, 0.0, 49.905]], "sites_fractional": [["Si", 0.9982, 0.5024, 0.5486], ["Si", 0.1692, 0.8379, 0.5498], ["Si", 0.0001, 0.0032, 0.5498], ["Si", 0.1669, 0.3351, 0.5497], ["Si", 0.3279, 0.6653, 0.5511], ["Si", 0.332, 0.1748, 0.5495], ["Si", 0.5045, 0.5066, 0.5512], ["Si", 0.6716, 0.8368, 0.5502], ["Si", 0.5001, 0.0012, 0.5402], ["Si", 0.664, 0.3347, 0.5497], ["Si", 0.8355, 0.6676, 0.5497], ["Si", 0.835, 0.1678, 0.5484], ["C", 0.166, 0.669, 0.5367], ["C", 0.3345, 0.0056, 0.5362], ["C", 0.1655, 0.1692, 0.5361], ["C", 0.3348, 0.5029, 0.5377], ["C", 0.4994, 0.832, 0.5377], ["C", 0.5005, 0.3381, 0.537], ["C", 0.6696, 0.6707, 0.537], ["C", 0.8328, 0.0014, 0.5362], ["C", 0.6677, 0.169, 0.536], ["C", 0.8316, 0.4998, 0.5364], ["C", 0.0017, 0.8357, 0.5372], ["C", 0.0004, 0.3362, 0.5365], ["Si", 0.166, 0.6664, 0.499], ["Si", 0.3323, 0.0011, 0.4979], ["Si", 0.1664, 0.1675, 0.4988], ["Si", 0.3334, 0.5001, 0.4995], ["Si", 0.4998, 0.8315, 0.4984], ["Si", 0.5, 0.3351, 0.4992], ["Si", 0.6675, 0.6673, 0.4992], ["Si", 0.8337, 0.9998, 0.4988], ["Si", 0.6677, 0.1682, 0.4977], ["Si", 0.8329, 0.5004, 0.4988], ["Si", 0.9998, 0.8333, 0.4992], ["Si", 0.0007, 0.3339, 0.4988], ["C", 0.1667, 0.5, 0.4862], ["C", 0.3333, 0.8333, 0.4862], ["C", 0.1667, 1.0, 0.4862], ["C", 0.3333, 0.3333, 0.4862], ["C", 0.5, 0.6667, 0.4862], ["C", 0.5, 0.1667, 0.4862], ["C", 0.6667, 0.5, 0.4862], ["C", 0.8333, 0.8333, 0.4862], ["C", 0.6667, 1.0, 0.4862], ["C", 0.8333, 0.3333, 0.4862], ["C", 0.0, 0.6667, 0.4862], ["C", 0.0, 0.1667, 0.4862], ["Si", 0.1667, 0.5, 0.4482], ["Si", 0.3333, 0.8333, 0.4482], ["Si", 0.1667, 1.0, 0.4482], ["Si", 0.3333, 0.3333, 0.4482], ["Si", 0.5, 0.6667, 0.4482], ["Si", 0.5, 0.1667, 0.4482], ["Si", 0.6667, 0.5, 0.4482], ["Si", 0.8333, 0.8333, 0.4482], ["Si", 0.6667, 1.0, 0.4482], ["Si", 0.8333, 0.3333, 0.4482], ["Si", 0.0, 0.6667, 0.4482], ["Si", 0.0, 0.1667, 0.4482], ["C", 0.1667, 0.6667, 0.4356], ["C", 0.3333, 0.0, 0.4356], ["C", 0.1667, 0.1667, 0.4356], ["C", 0.3333, 0.5, 0.4356], ["C", 0.5, 0.8333, 0.4356], ["C", 0.5, 0.3333, 0.4356], ["C", 0.6667, 0.6667, 0.4356], ["C", 0.8333, 0.0, 0.4356], ["C", 0.6667, 0.1667, 0.4356], ["C", 0.8333, 0.5, 0.4356], ["C", 0.0, 0.8333, 0.4356], ["C", 0.0, 0.3333, 0.4356], ["Si", 0.1667, 0.6667, 0.3978], ["Si", 0.3333, 0.0, 0.3978], ["Si", 0.1667, 0.1667, 0.3978], ["Si", 0.3333, 0.5, 0.3978], ["Si", 0.5, 0.8333, 0.3978], ["Si", 0.5, 0.3333, 0.3978], ["Si", 0.6667, 0.6667, 0.3978], ["Si", 0.8333, 0.0, 0.3978], ["Si", 0.6667, 0.1667, 0.3978], ["Si", 0.8333, 0.5, 0.3978], ["Si", 0.0, 0.8333, 0.3978], ["Si", 0.0, 0.3333, 0.3978], ["C", 1.0, 0.5, 0.3853], ["C", 0.1667, 0.8333, 0.3853], ["C", 0.0, 0.0, 0.3853], ["C", 0.1667, 0.3333, 0.3853], ["C", 0.3333, 0.6667, 0.3853], ["C", 0.3333, 0.1667, 0.3853], ["C", 0.5, 0.5, 0.3853], ["C", 0.6667, 0.8333, 0.3853], ["C", 0.5, 1.0, 0.3853], ["C", 0.6667, 0.3333, 0.3853], ["C", 0.8333, 0.6667, 0.3853], ["C", 0.8333, 0.1667, 0.3853], ["Si", 1.0, 0.5, 0.3473], ["Si", 0.1667, 0.8333, 0.3473], ["Si", 0.0, 0.0, 0.3473], ["Si", 0.1667, 0.3333, 0.3473], ["Si", 0.3333, 0.6667, 0.3473], ["Si", 0.3333, 0.1667, 0.3473], ["Si", 0.5, 0.5, 0.3473], ["Si", 0.6667, 0.8333, 0.3473], ["Si", 0.5, 1.0, 0.3473], ["Si", 0.6667, 0.3333, 0.3473], ["Si", 0.8333, 0.6667, 0.3473], ["Si", 0.8333, 0.1667, 0.3473], ["C", 0.1667, 0.6667, 0.3347], ["C", 0.3333, 0.0, 0.3347], ["C", 0.1667, 0.1667, 0.3347], ["C", 0.3333, 0.5, 0.3347], ["C", 0.5, 0.8333, 0.3347], ["C", 0.5, 0.3333, 0.3347], ["C", 0.6667, 0.6667, 0.3347], ["C", 0.8333, 0.0, 0.3347], ["C", 0.6667, 0.1667, 0.3347], ["C", 0.8333, 0.5, 0.3347], ["C", 0.0, 0.8333, 0.3347], ["C", 0.0, 0.3333, 0.3347], ["H", 0.1667, 0.6667, 0.3132], ["H", 0.3333, 0.0, 0.3132], ["H", 0.1667, 0.1667, 0.3132], ["H", 0.3333, 0.5, 0.3132], ["H", 0.5, 0.8333, 0.3132], ["H", 0.5, 0.3333, 0.3132], ["H", 0.6667, 0.6667, 0.3132], ["H", 0.8333, 0.0, 0.3132], ["H", 0.6667, 0.1667, 0.3132], ["H", 0.8333, 0.5, 0.3132], ["H", 0.0, 0.8333, 0.3132], ["H", 0.0, 0.3333, 0.3132], ["Si", 0.0011, 0.5026, 0.9997], ["Si", 0.1658, 0.8382, 0.9993], ["Si", 0.0001, 0.0015, 0.9998], ["Si", 0.1665, 0.3345, 0.9987], ["Si", 0.3308, 0.6674, 0.9991], ["Si", 0.3353, 0.1684, 0.9997], ["Si", 0.5012, 0.5018, 0.9998], ["Si", 0.6668, 0.8344, 0.9992], ["Si", 0.4995, 0.9998, 0.9995], ["Si", 0.6685, 0.3346, 0.9997], ["Si", 0.8353, 0.67, 0.9999], ["Si", 0.8337, 0.1687, 0.0002], ["C", 0.1664, 0.6694, 0.0121], ["C", 0.3347, 0.0019, 0.0124], ["C", 0.1677, 0.1682, 0.0121], ["C", 0.333, 0.5016, 0.0118], ["C", 0.4992, 0.833, 0.0119], ["C", 0.5019, 0.335, 0.0124], ["C", 0.6673, 0.6689, 0.0124], ["C", 0.833, 0.0011, 0.0123], ["C", 0.6661, 0.1672, 0.0123], ["C", 0.834, 0.5012, 0.0123], ["C", 0.9998, 0.8361, 0.0128], ["C", 0.0006, 0.3354, 0.0123], ["Si", 0.1667, 0.6671, 0.0501], ["Si", 0.3335, 0.0003, 0.0502], ["Si", 0.1669, 0.1669, 0.0501], ["Si", 0.3331, 0.5003, 0.05], ["Si", 0.4997, 0.833, 0.0501], ["Si", 0.5004, 0.3335, 0.0503], ["Si", 0.6668, 0.6672, 0.0502], ["Si", 0.8332, 0.9999, 0.0502], ["Si", 0.6663, 0.1668, 0.0503], ["Si", 0.8334, 0.5001, 0.0502], ["Si", 1.0, 0.8339, 0.0503], ["Si", 0.0003, 0.3338, 0.0502], ["C", 0.1667, 0.5, 0.063], ["C", 0.3333, 0.8333, 0.063], ["C", 0.1667, 1.0, 0.063], ["C", 0.3333, 0.3333, 0.063], ["C", 0.5, 0.6667, 0.063], ["C", 0.5, 0.1667, 0.063], ["C", 0.6667, 0.5, 0.063], ["C", 0.8333, 0.8333, 0.063], ["C", 0.6667, 1.0, 0.063], ["C", 0.8333, 0.3333, 0.063], ["C", 0.0, 0.6667, 0.063], ["C", 0.0, 0.1667, 0.063], ["Si", 0.1667, 0.5, 0.1009], ["Si", 0.3333, 0.8333, 0.1009], ["Si", 0.1667, 1.0, 0.1009], ["Si", 0.3333, 0.3333, 0.1009], ["Si", 0.5, 0.6667, 0.1009], ["Si", 0.5, 0.1667, 0.1009], ["Si", 0.6667, 0.5, 0.1009], ["Si", 0.8333, 0.8333, 0.1009], ["Si", 0.6667, 1.0, 0.1009], ["Si", 0.8333, 0.3333, 0.1009], ["Si", 0.0, 0.6667, 0.1009], ["Si", 0.0, 0.1667, 0.1009], ["C", 0.1667, 0.6667, 0.1135], ["C", 0.3333, 0.0, 0.1135], ["C", 0.1667, 0.1667, 0.1135], ["C", 0.3333, 0.5, 0.1135], ["C", 0.5, 0.8333, 0.1135], ["C", 0.5, 0.3333, 0.1135], ["C", 0.6667, 0.6667, 0.1135], ["C", 0.8333, 0.0, 0.1135], ["C", 0.6667, 0.1667, 0.1135], ["C", 0.8333, 0.5, 0.1135], ["C", 0.0, 0.8333, 0.1135], ["C", 0.0, 0.3333, 0.1135], ["Si", 0.1667, 0.6667, 0.1514], ["Si", 0.3333, 0.0, 0.1514], ["Si", 0.1667, 0.1667, 0.1514], ["Si", 0.3333, 0.5, 0.1514], ["Si", 0.5, 0.8333, 0.1514], ["Si", 0.5, 0.3333, 0.1514], ["Si", 0.6667, 0.6667, 0.1514], ["Si", 0.8333, 0.0, 0.1514], ["Si", 0.6667, 0.1667, 0.1514], ["Si", 0.8333, 0.5, 0.1514], ["Si", 0.0, 0.8333, 0.1514], ["Si", 0.0, 0.3333, 0.1514], ["C", 1.0, 0.5, 0.1639], ["C", 0.1667, 0.8333, 0.1639], ["C", 0.0, 0.0, 0.1639], ["C", 0.1667, 0.3333, 0.1639], ["C", 0.3333, 0.6667, 0.1639], ["C", 0.3333, 0.1667, 0.1639], ["C", 0.5, 0.5, 0.1639], ["C", 0.6667, 0.8333, 0.1639], ["C", 0.5, 1.0, 0.1639], ["C", 0.6667, 0.3333, 0.1639], ["C", 0.8333, 0.6667, 0.1639], ["C", 0.8333, 0.1667, 0.1639], ["Si", 1.0, 0.5, 0.2018], ["Si", 0.1667, 0.8333, 0.2018], ["Si", 0.0, 0.0, 0.2018], ["Si", 0.1667, 0.3333, 0.2018], ["Si", 0.3333, 0.6667, 0.2018], ["Si", 0.3333, 0.1667, 0.2018], ["Si", 0.5, 0.5, 0.2018], ["Si", 0.6667, 0.8333, 0.2018], ["Si", 0.5, 1.0, 0.2018], ["Si", 0.6667, 0.3333, 0.2018], ["Si", 0.8333, 0.6667, 0.2018], ["Si", 0.8333, 0.1667, 0.2018], ["C", 0.1667, 0.6667, 0.2144], ["C", 0.3333, 0.0, 0.2144], ["C", 0.1667, 0.1667, 0.2144], ["C", 0.3333, 0.5, 0.2144], ["C", 0.5, 0.8333, 0.2144], ["C", 0.5, 0.3333, 0.2144], ["C", 0.6667, 0.6667, 0.2144], ["C", 0.8333, 0.0, 0.2144], ["C", 0.6667, 0.1667, 0.2144], ["C", 0.8333, 0.5, 0.2144], ["C", 0.0, 0.8333, 0.2144], ["C", 0.0, 0.3333, 0.2144], ["H", 0.1667, 0.6667, 0.2359], ["H", 0.3333, 0.0, 0.2359], ["H", 0.1667, 0.1667, 0.2359], ["H", 0.3333, 0.5, 0.2359], ["H", 0.5, 0.8333, 0.2359], ["H", 0.5, 0.3333, 0.2359], ["H", 0.6667, 0.6667, 0.2359], ["H", 0.8333, 0.0, 0.2359], ["H", 0.6667, 0.1667, 0.2359], ["H", 0.8333, 0.5, 0.2359], ["H", 0.0, 0.8333, 0.2359], ["H", 0.0, 0.3333, 0.2359], ["Zn", 0.212, 0.0893, 0.6613], ["Zn", 0.1593, 0.685, 0.6006], ["Zn", 0.8082, 0.4813, 0.6019], ["O", 0.3181, 0.667, 0.5834], ["Zn", 0.1541, 0.1471, 0.6027], ["Ba", 0.3562, 0.486, 0.9291], ["O", 0.3465, 0.0271, 0.6517], ["O", 0.7173, 0.9038, 0.685], ["O", 0.5231, 0.0282, 0.8316], ["Ba", 0.9458, 0.8144, 0.9259], ["Zn", 0.1691, 0.1649, 0.9493], ["O", 0.2408, 0.8069, 0.8003], ["O", 0.6673, 0.8434, 0.9661], ["O", 0.1594, 0.3322, 0.5826], ["O", 0.4942, 0.4965, 0.8108], ["O", 0.7407, 0.1965, 0.6871], ["O", 0.2856, 0.1857, 0.6989], ["Zn", 0.8043, 0.0134, 0.6051], ["O", 0.3254, 0.6713, 0.9656], ["Zn", 0.4814, 0.6983, 0.8722], ["Ba", 0.0376, 0.2415, 0.8808], ["Zn", 0.8324, 0.0143, 0.9478], ["Zn", 0.1848, 0.1301, 0.8263], ["Zn", 0.6112, 0.9086, 0.6542], ["O", 0.5008, 0.998, 0.9663], ["O", 0.8665, 0.3195, 0.908], ["O", 0.4458, 0.0307, 0.7492], ["Zn", 0.1554, 0.6847, 0.9489], ["Zn", 0.4979, 0.8334, 0.9481], ["O", 0.4285, 0.4961, 0.8756], ["Zn", 0.0918, 0.1209, 0.71], ["O", 0.2877, 0.1329, 0.7915], ["O", 0.3388, 0.1694, 0.9667], ["O", 0.7042, 0.5353, 0.9124], ["Zn", 0.8936, 0.3375, 0.9453], ["O", 0.4318, 0.5633, 0.6983], ["Zn", 0.6446, 0.5739, 0.8784], ["O", 0.0065, 0.5059, 0.9665], ["O", 0.8332, 0.1702, 0.9673], ["Zn", 0.5911, 0.3853, 0.8306], ["Zn", 0.0455, 0.2149, 0.6533], ["O", 0.9934, 0.0099, 0.5818], ["Zn", 0.7847, 0.3753, 0.7048], ["Zn", 0.6255, 0.7414, 0.7094], ["Ba", 0.6619, 0.0329, 0.8899], ["O", 0.9801, 0.5122, 0.6937], ["O", 0.3245, 0.724, 0.8591], ["Ba", 0.7546, 0.8847, 0.7656], ["O", 0.2071, 0.2101, 0.9128], ["O", 0.5191, 0.5248, 0.5835], ["O", 0.9234, 0.0345, 0.6346], ["O", 0.4015, 0.2352, 0.8436], ["O", 0.2261, 0.239, 0.6368], ["O", 0.9379, 0.0816, 0.7344], ["O", 0.1946, 0.8541, 0.5816], ["Zn", 0.2745, 0.8267, 0.6563], ["Zn", 0.6185, 0.1615, 0.7651], ["O", 0.7258, 0.364, 0.7428], ["Zn", 0.2741, 0.9631, 0.7733], ["Zn", 0.6728, 0.5082, 0.951], ["O", 0.8349, 0.6694, 0.9674], ["O", 0.8587, 0.0062, 0.9112], ["O", 0.0323, 0.9576, 0.6807], ["Ba", 0.999, 0.7157, 0.8303], ["O", 0.7535, 0.6994, 0.7298], ["Zn", 0.6951, 0.6872, 0.6023], ["O", 0.6712, 0.3338, 0.9662], ["O", 0.9798, 0.5076, 0.7931], ["O", 0.6017, 0.3052, 0.7943], ["Ba", 0.4707, 0.1003, 0.6984], ["Zn", 0.7973, 0.417, 0.7796], ["O", 0.7413, 0.5413, 0.848], ["Zn", 0.8391, 0.1022, 0.7028], ["O", 0.1718, 0.7992, 0.7488], ["Zn", 0.3528, 0.4145, 0.8411], ["O", 0.8315, 0.8183, 0.8099], ["Zn", 0.7799, 0.2383, 0.6484], ["O", 0.4486, 0.4219, 0.7463], ["Ba", 0.0092, 0.7569, 0.7104], ["Ba", 0.0464, 0.2945, 0.7824], ["Zn", 0.7167, 0.3646, 0.9073], ["Zn", 0.3789, 0.5579, 0.7412], ["Zn", 0.4969, 0.16, 0.9486], ["O", 0.4184, 0.7543, 0.649], ["Zn", 0.3664, 0.8347, 0.8281], ["Zn", 0.6521, 0.4975, 0.7346], ["O", 0.1662, 0.331, 0.9662], ["O", 0.7822, 0.4303, 0.6394], ["Zn", 0.2797, 0.7447, 0.8947], ["O", 0.3242, 0.1741, 0.5815], ["O", 0.0688, 0.9798, 0.8512], ["O", 0.8342, 0.6552, 0.5824], ["O", 0.7086, 0.686, 0.6411], ["Zn", 0.4368, 0.1256, 0.8152], ["O", 0.7647, 0.1432, 0.7836], ["O", 0.8318, 0.1715, 0.5808], ["Zn", 0.0865, 0.4306, 0.7114], ["O", 0.0502, 0.2654, 0.6908], ["Zn", 0.8577, 0.8759, 0.659], ["O", 0.8307, 0.092, 0.8474], ["O", 0.1587, 0.8422, 0.9671], ["O", 0.1633, 0.2993, 0.8275], ["O", 0.6259, 0.4238, 0.6928], ["Zn", 0.3692, 0.6848, 0.6853], ["Zn", 0.9922, 0.3321, 0.599], ["O", 0.1769, 0.5052, 0.7457], ["O", 0.5073, 0.5025, 0.9673], ["Zn", 0.4184, 0.3804, 0.7023], ["Zn", 0.8671, 0.9325, 0.844], ["O", 0.6698, 0.0602, 0.6295], ["O", 0.1329, 0.739, 0.9127], ["O", 0.3008, 0.807, 0.6968], ["O", 0.9927, 0.3502, 0.6366], ["O", 0.9975, 0.0055, 0.9666], ["O", 0.1154, 0.6846, 0.6368], ["O", 0.6766, 0.8404, 0.583], ["Zn", 0.6921, 0.5219, 0.6592], ["Ba", 0.3039, 0.0872, 0.8868], ["Zn", 0.1364, 0.6439, 0.772], ["Zn", 0.361, 0.8264, 0.7357], ["Zn", 0.9902, 0.5137, 0.6549], ["Zn", 0.7178, 0.0977, 0.8199], ["O", 0.6617, 0.3214, 0.5818], ["O", 0.4602, 0.7744, 0.9104], ["Zn", 0.6621, 0.6639, 0.8249], ["Zn", 0.4389, 0.3465, 0.7818], ["Ba", 0.4573, 0.0651, 0.6065], ["O", 0.5036, 0.7664, 0.7396], ["Ba", 0.3533, 0.514, 0.6219], ["O", 0.5405, 0.1811, 0.9113], ["O", 0.6767, 0.7649, 0.8604], ["O", 0.9936, 0.5037, 0.5821]]}, "structure_after_r2scan": {"lattice_angstrom": [[9.228, 5.328, 0.0], [-9.228, 5.328, 0.0], [0.0, 0.0, 49.905]], "sites_fractional": [["Si", 0.9972, 0.4991, 0.5488], ["Si", 0.1674, 0.8346, 0.5501], ["Si", 0.9977, 0.0, 0.5501], ["Si", 0.1662, 0.3323, 0.5497], ["Si", 0.3281, 0.6629, 0.5509], ["Si", 0.3327, 0.1718, 0.5493], ["Si", 0.5024, 0.5027, 0.5513], ["Si", 0.6697, 0.8324, 0.5503], ["Si", 0.4996, 0.9986, 0.5407], ["Si", 0.6629, 0.3319, 0.5499], ["Si", 0.8341, 0.6641, 0.5502], ["Si", 0.8329, 0.1644, 0.5486], ["C", 0.165, 0.6664, 0.5369], ["C", 0.3333, 0.002, 0.5364], ["C", 0.1646, 0.166, 0.5365], ["C", 0.3338, 0.5, 0.5377], ["C", 0.4991, 0.8298, 0.5377], ["C", 0.4999, 0.3356, 0.5369], ["C", 0.6683, 0.6671, 0.5372], ["C", 0.8315, 0.9984, 0.5365], ["C", 0.6667, 0.1667, 0.5361], ["C", 0.8311, 0.4975, 0.5367], ["C", 0.0, 0.8334, 0.5376], ["C", 0.9993, 0.3332, 0.5367], ["Si", 0.1657, 0.6659, 0.4991], ["Si", 0.3324, 0.0005, 0.498], ["Si", 0.1663, 0.1669, 0.499], ["Si", 0.3331, 0.4995, 0.4995], ["Si", 0.4999, 0.8315, 0.4983], ["Si", 0.5, 0.3348, 0.4992], ["Si", 0.6674, 0.6667, 0.4993], ["Si", 0.8335, 0.9993, 0.4989], ["Si", 0.6674, 0.1676, 0.4978], ["Si", 0.8327, 0.5, 0.4989], ["Si", 0.9995, 0.8328, 0.4994], ["Si", 0.0004, 0.3333, 0.4989], ["C", 0.1667, 0.5, 0.4862], ["C", 0.3333, 0.8333, 0.4862], ["C", 0.1667, 1.0, 0.4862], ["C", 0.3333, 0.3333, 0.4862], ["C", 0.5, 0.6667, 0.4862], ["C", 0.5, 0.1667, 0.4862], ["C", 0.6667, 0.5, 0.4862], ["C", 0.8333, 0.8333, 0.4862], ["C", 0.6667, 1.0, 0.4862], ["C", 0.8333, 0.3333, 0.4862], ["C", 0.0, 0.6667, 0.4862], ["C", 0.0, 0.1667, 0.4862], ["Si", 0.1667, 0.5, 0.4482], ["Si", 0.3333, 0.8333, 0.4482], ["Si", 0.1667, 1.0, 0.4482], ["Si", 0.3333, 0.3333, 0.4482], ["Si", 0.5, 0.6667, 0.4482], ["Si", 0.5, 0.1667, 0.4482], ["Si", 0.6667, 0.5, 0.4482], ["Si", 0.8333, 0.8333, 0.4482], ["Si", 0.6667, 1.0, 0.4482], ["Si", 0.8333, 0.3333, 0.4482], ["Si", 0.0, 0.6667, 0.4482], ["Si", 0.0, 0.1667, 0.4482], ["C", 0.1667, 0.6667, 0.4356], ["C", 0.3333, 0.0, 0.4356], ["C", 0.1667, 0.1667, 0.4356], ["C", 0.3333, 0.5, 0.4356], ["C", 0.5, 0.8333, 0.4356], ["C", 0.5, 0.3333, 0.4356], ["C", 0.6667, 0.6667, 0.4356], ["C", 0.8333, 0.0, 0.4356], ["C", 0.6667, 0.1667, 0.4356], ["C", 0.8333, 0.5, 0.4356], ["C", 0.0, 0.8333, 0.4356], ["C", 0.0, 0.3333, 0.4356], ["Si", 0.1667, 0.6667, 0.3978], ["Si", 0.3333, 0.0, 0.3978], ["Si", 0.1667, 0.1667, 0.3978], ["Si", 0.3333, 0.5, 0.3978], ["Si", 0.5, 0.8333, 0.3978], ["Si", 0.5, 0.3333, 0.3978], ["Si", 0.6667, 0.6667, 0.3978], ["Si", 0.8333, 0.0, 0.3978], ["Si", 0.6667, 0.1667, 0.3978], ["Si", 0.8333, 0.5, 0.3978], ["Si", 0.0, 0.8333, 0.3978], ["Si", 0.0, 0.3333, 0.3978], ["C", 1.0, 0.5, 0.3853], ["C", 0.1667, 0.8333, 0.3853], ["C", 0.0, 0.0, 0.3853], ["C", 0.1667, 0.3333, 0.3853], ["C", 0.3333, 0.6667, 0.3853], ["C", 0.3333, 0.1667, 0.3853], ["C", 0.5, 0.5, 0.3853], ["C", 0.6667, 0.8333, 0.3853], ["C", 0.5, 1.0, 0.3853], ["C", 0.6667, 0.3333, 0.3853], ["C", 0.8333, 0.6667, 0.3853], ["C", 0.8333, 0.1667, 0.3853], ["Si", 1.0, 0.5, 0.3473], ["Si", 0.1667, 0.8333, 0.3473], ["Si", 0.0, 0.0, 0.3473], ["Si", 0.1667, 0.3333, 0.3473], ["Si", 0.3333, 0.6667, 0.3473], ["Si", 0.3333, 0.1667, 0.3473], ["Si", 0.5, 0.5, 0.3473], ["Si", 0.6667, 0.8333, 0.3473], ["Si", 0.5, 1.0, 0.3473], ["Si", 0.6667, 0.3333, 0.3473], ["Si", 0.8333, 0.6667, 0.3473], ["Si", 0.8333, 0.1667, 0.3473], ["C", 0.1667, 0.6667, 0.3347], ["C", 0.3333, 0.0, 0.3347], ["C", 0.1667, 0.1667, 0.3347], ["C", 0.3333, 0.5, 0.3347], ["C", 0.5, 0.8333, 0.3347], ["C", 0.5, 0.3333, 0.3347], ["C", 0.6667, 0.6667, 0.3347], ["C", 0.8333, 0.0, 0.3347], ["C", 0.6667, 0.1667, 0.3347], ["C", 0.8333, 0.5, 0.3347], ["C", 0.0, 0.8333, 0.3347], ["C", 0.0, 0.3333, 0.3347], ["H", 0.1667, 0.6667, 0.3132], ["H", 0.3333, 0.0, 0.3132], ["H", 0.1667, 0.1667, 0.3132], ["H", 0.3333, 0.5, 0.3132], ["H", 0.5, 0.8333, 0.3132], ["H", 0.5, 0.3333, 0.3132], ["H", 0.6667, 0.6667, 0.3132], ["H", 0.8333, 0.0, 0.3132], ["H", 0.6667, 0.1667, 0.3132], ["H", 0.8333, 0.5, 0.3132], ["H", 0.0, 0.8333, 0.3132], ["H", 0.0, 0.3333, 0.3132], ["Si", 0.001, 0.5022, 0.9996], ["Si", 0.1654, 0.8366, 0.9994], ["Si", 0.9992, 0.9985, 0.0003], ["Si", 0.1637, 0.332, 0.9989], ["Si", 0.3311, 0.665, 0.9994], ["Si", 0.337, 0.1674, 0.9999], ["Si", 0.5017, 0.4997, 0.9999], ["Si", 0.6664, 0.8318, 0.9998], ["Si", 0.4985, 0.9962, 0.9998], ["Si", 0.6685, 0.333, 0.0003], ["Si", 0.835, 0.6688, 0.0003], ["Si", 0.8319, 0.1655, 0.0003], ["C", 0.1669, 0.6683, 0.0121], ["C", 0.3343, 0.0002, 0.0124], ["C", 0.1678, 0.1671, 0.0117], ["C", 0.332, 0.4984, 0.0114], ["C", 0.4988, 0.8305, 0.0122], ["C", 0.5018, 0.3337, 0.0127], ["C", 0.6667, 0.6667, 0.0127], ["C", 0.8327, 0.9992, 0.0125], ["C", 0.6651, 0.1645, 0.0124], ["C", 0.8344, 0.5005, 0.0124], ["C", 1.0, 0.8344, 0.013], ["C", 0.9992, 0.3338, 0.0122], ["Si", 0.1667, 0.6671, 0.0501], ["Si", 0.3335, 1.0, 0.0502], ["Si", 0.167, 0.1668, 0.05], ["Si", 0.333, 0.4996, 0.0499], ["Si", 0.4995, 0.8326, 0.0502], ["Si", 0.5003, 0.3333, 0.0504], ["Si", 0.6666, 0.6668, 0.0503], ["Si", 0.8331, 0.9995, 0.0504], ["Si", 0.6661, 0.1662, 0.0503], ["Si", 0.8336, 0.5, 0.0503], ["Si", 1.0, 0.8335, 0.0505], ["Si", 0.9999, 0.3335, 0.0502], ["C", 0.1667, 0.5, 0.063], ["C", 0.3333, 0.8333, 0.063], ["C", 0.1667, 1.0, 0.063], ["C", 0.3333, 0.3333, 0.063], ["C", 0.5, 0.6667, 0.063], ["C", 0.5, 0.1667, 0.063], ["C", 0.6667, 0.5, 0.063], ["C", 0.8333, 0.8333, 0.063], ["C", 0.6667, 1.0, 0.063], ["C", 0.8333, 0.3333, 0.063], ["C", 0.0, 0.6667, 0.063], ["C", 0.0, 0.1667, 0.063], ["Si", 0.1667, 0.5, 0.1009], ["Si", 0.3333, 0.8333, 0.1009], ["Si", 0.1667, 1.0, 0.1009], ["Si", 0.3333, 0.3333, 0.1009], ["Si", 0.5, 0.6667, 0.1009], ["Si", 0.5, 0.1667, 0.1009], ["Si", 0.6667, 0.5, 0.1009], ["Si", 0.8333, 0.8333, 0.1009], ["Si", 0.6667, 1.0, 0.1009], ["Si", 0.8333, 0.3333, 0.1009], ["Si", 0.0, 0.6667, 0.1009], ["Si", 0.0, 0.1667, 0.1009], ["C", 0.1667, 0.6667, 0.1135], ["C", 0.3333, 0.0, 0.1135], ["C", 0.1667, 0.1667, 0.1135], ["C", 0.3333, 0.5, 0.1135], ["C", 0.5, 0.8333, 0.1135], ["C", 0.5, 0.3333, 0.1135], ["C", 0.6667, 0.6667, 0.1135], ["C", 0.8333, 0.0, 0.1135], ["C", 0.6667, 0.1667, 0.1135], ["C", 0.8333, 0.5, 0.1135], ["C", 0.0, 0.8333, 0.1135], ["C", 0.0, 0.3333, 0.1135], ["Si", 0.1667, 0.6667, 0.1514], ["Si", 0.3333, 0.0, 0.1514], ["Si", 0.1667, 0.1667, 0.1514], ["Si", 0.3333, 0.5, 0.1514], ["Si", 0.5, 0.8333, 0.1514], ["Si", 0.5, 0.3333, 0.1514], ["Si", 0.6667, 0.6667, 0.1514], ["Si", 0.8333, 0.0, 0.1514], ["Si", 0.6667, 0.1667, 0.1514], ["Si", 0.8333, 0.5, 0.1514], ["Si", 0.0, 0.8333, 0.1514], ["Si", 0.0, 0.3333, 0.1514], ["C", 1.0, 0.5, 0.1639], ["C", 0.1667, 0.8333, 0.1639], ["C", 0.0, 0.0, 0.1639], ["C", 0.1667, 0.3333, 0.1639], ["C", 0.3333, 0.6667, 0.1639], ["C", 0.3333, 0.1667, 0.1639], ["C", 0.5, 0.5, 0.1639], ["C", 0.6667, 0.8333, 0.1639], ["C", 0.5, 1.0, 0.1639], ["C", 0.6667, 0.3333, 0.1639], ["C", 0.8333, 0.6667, 0.1639], ["C", 0.8333, 0.1667, 0.1639], ["Si", 1.0, 0.5, 0.2018], ["Si", 0.1667, 0.8333, 0.2018], ["Si", 0.0, 0.0, 0.2018], ["Si", 0.1667, 0.3333, 0.2018], ["Si", 0.3333, 0.6667, 0.2018], ["Si", 0.3333, 0.1667, 0.2018], ["Si", 0.5, 0.5, 0.2018], ["Si", 0.6667, 0.8333, 0.2018], ["Si", 0.5, 1.0, 0.2018], ["Si", 0.6667, 0.3333, 0.2018], ["Si", 0.8333, 0.6667, 0.2018], ["Si", 0.8333, 0.1667, 0.2018], ["C", 0.1667, 0.6667, 0.2144], ["C", 0.3333, 0.0, 0.2144], ["C", 0.1667, 0.1667, 0.2144], ["C", 0.3333, 0.5, 0.2144], ["C", 0.5, 0.8333, 0.2144], ["C", 0.5, 0.3333, 0.2144], ["C", 0.6667, 0.6667, 0.2144], ["C", 0.8333, 0.0, 0.2144], ["C", 0.6667, 0.1667, 0.2144], ["C", 0.8333, 0.5, 0.2144], ["C", 0.0, 0.8333, 0.2144], ["C", 0.0, 0.3333, 0.2144], ["H", 0.1667, 0.6667, 0.2359], ["H", 0.3333, 0.0, 0.2359], ["H", 0.1667, 0.1667, 0.2359], ["H", 0.3333, 0.5, 0.2359], ["H", 0.5, 0.8333, 0.2359], ["H", 0.5, 0.3333, 0.2359], ["H", 0.6667, 0.6667, 0.2359], ["H", 0.8333, 0.0, 0.2359], ["H", 0.6667, 0.1667, 0.2359], ["H", 0.8333, 0.5, 0.2359], ["H", 0.0, 0.8333, 0.2359], ["H", 0.0, 0.3333, 0.2359], ["Zn", 0.2151, 0.062, 0.6609], ["Zn", 0.1589, 0.6788, 0.6001], ["Zn", 0.8073, 0.4743, 0.6023], ["O", 0.3212, 0.6645, 0.5833], ["Zn", 0.1612, 0.1419, 0.601], ["Ba", 0.3582, 0.474, 0.9293], ["O", 0.346, 0.997, 0.6513], ["O", 0.7202, 0.8745, 0.6882], ["O", 0.5381, 0.9797, 0.8314], ["Ba", 0.9547, 0.8069, 0.9266], ["Zn", 0.1687, 0.153, 0.9504], ["O", 0.256, 0.7723, 0.8011], ["O", 0.6666, 0.8374, 0.9666], ["O", 0.1584, 0.326, 0.5827], ["O", 0.5088, 0.4583, 0.8132], ["O", 0.7511, 0.1724, 0.6881], ["O", 0.2931, 0.1561, 0.6991], ["Zn", 0.8073, 0.0056, 0.6041], ["O", 0.3279, 0.6656, 0.9657], ["Zn", 0.5063, 0.6753, 0.8749], ["Ba", 0.0503, 0.219, 0.8805], ["Zn", 0.8303, 0.0041, 0.9484], ["Zn", 0.2055, 0.0952, 0.8292], ["Zn", 0.6506, 0.9075, 0.6532], ["O", 0.4971, 0.9885, 0.9666], ["O", 0.9174, 0.3216, 0.9107], ["O", 0.4574, 0.9995, 0.7488], ["Zn", 0.1668, 0.6877, 0.9493], ["Zn", 0.5, 0.8262, 0.9483], ["O", 0.4508, 0.4694, 0.8774], ["Zn", 0.099, 0.0931, 0.7099], ["O", 0.3033, 0.094, 0.7936], ["O", 0.3439, 0.17, 0.9667], ["O", 0.7347, 0.5208, 0.9142], ["Zn", 0.9722, 0.3328, 0.9475], ["O", 0.4456, 0.5349, 0.7014], ["Zn", 0.6658, 0.5407, 0.8802], ["O", 0.012, 0.5081, 0.9663], ["O", 0.8322, 0.1632, 0.9673], ["Zn", 0.6002, 0.3445, 0.8336], ["Zn", 0.0316, 0.1793, 0.6534], ["O", 0.9888, 0.0069, 0.5826], ["Zn", 0.7964, 0.3488, 0.7064], ["Zn", 0.6415, 0.7128, 0.7124], ["Ba", 0.6732, 0.0201, 0.8895], ["O", 0.9915, 0.4865, 0.6947], ["O", 0.336, 0.6759, 0.8598], ["Ba", 0.7725, 0.857, 0.7673], ["O", 0.214, 0.1957, 0.914], ["O", 0.513, 0.5165, 0.5839], ["O", 0.8734, 0.9937, 0.639], ["O", 0.4168, 0.1874, 0.846], ["O", 0.2098, 0.2039, 0.6371], ["O", 0.9523, 0.057, 0.7359], ["O", 0.1887, 0.8479, 0.5822], ["Zn", 0.3054, 0.804, 0.6556], ["Zn", 0.6317, 0.1304, 0.7634], ["O", 0.7427, 0.3359, 0.7449], ["Zn", 0.2887, 0.9281, 0.7739], ["Zn", 0.678, 0.5048, 0.9517], ["O", 0.8353, 0.6704, 0.9679], ["O", 0.8613, 0.991, 0.912], ["O", 0.0349, 0.9281, 0.6804], ["Ba", 0.0147, 0.6841, 0.8312], ["O", 0.7711, 0.6702, 0.7322], ["Zn", 0.6874, 0.6745, 0.6027], ["O", 0.6699, 0.3315, 0.9671], ["O", 0.9992, 0.4718, 0.7953], ["O", 0.6141, 0.2653, 0.7967], ["Ba", 0.4795, 0.0696, 0.6971], ["Zn", 0.8129, 0.365, 0.7833], ["O", 0.7569, 0.5048, 0.8488], ["Zn", 0.8465, 0.0739, 0.7041], ["O", 0.1852, 0.7645, 0.7495], ["Zn", 0.3693, 0.3869, 0.8435], ["O", 0.8466, 0.785, 0.811], ["Zn", 0.7795, 0.2253, 0.6487], ["O", 0.4622, 0.3884, 0.7486], ["Ba", 0.0285, 0.7329, 0.7106], ["Ba", 0.0692, 0.2605, 0.783], ["Zn", 0.7571, 0.3514, 0.9138], ["Zn", 0.3921, 0.5258, 0.7428], ["Zn", 0.5085, 0.159, 0.9499], ["O", 0.4548, 0.7434, 0.6495], ["Zn", 0.3777, 0.7867, 0.8287], ["Zn", 0.6676, 0.468, 0.7373], ["O", 0.1517, 0.3239, 0.9654], ["O", 0.7964, 0.4225, 0.6401], ["Zn", 0.289, 0.724, 0.893], ["O", 0.3289, 0.1703, 0.5814], ["O", 0.0817, 0.9443, 0.8534], ["O", 0.8321, 0.6494, 0.5831], ["O", 0.7122, 0.6588, 0.6416], ["Zn", 0.4519, 0.0816, 0.8167], ["O", 0.7837, 0.1276, 0.7836], ["O", 0.8278, 0.1647, 0.5812], ["Zn", 0.0977, 0.4026, 0.7119], ["O", 0.0544, 0.2348, 0.6914], ["Zn", 0.8569, 0.8368, 0.6607], ["O", 0.8463, 0.0615, 0.8471], ["O", 0.1582, 0.8402, 0.9671], ["O", 0.184, 0.2651, 0.8292], ["O", 0.6369, 0.3972, 0.6944], ["Zn", 0.4096, 0.6704, 0.685], ["Zn", 0.9896, 0.325, 0.599], ["O", 0.1882, 0.4704, 0.7465], ["O", 0.5091, 0.4998, 0.9672], ["Zn", 0.4298, 0.3496, 0.7041], ["Zn", 0.882, 0.9005, 0.8453], ["O", 0.6589, 0.0536, 0.6302], ["O", 0.1672, 0.7559, 0.9127], ["O", 0.322, 0.7781, 0.6971], ["O", 0.9921, 0.3234, 0.6369], ["O", 0.9967, 0.9996, 0.967], ["O", 0.149, 0.649, 0.6372], ["O", 0.6732, 0.8317, 0.5833], ["Zn", 0.696, 0.4994, 0.6611], ["Ba", 0.3166, 0.0643, 0.8919], ["Zn", 0.1456, 0.6077, 0.7725], ["Zn", 0.3769, 0.7948, 0.7358], ["Zn", 0.0014, 0.4919, 0.6557], ["Zn", 0.7346, 0.0658, 0.8194], ["O", 0.66, 0.3169, 0.582], ["O", 0.4728, 0.762, 0.9101], ["Zn", 0.6798, 0.6272, 0.8264], ["Zn", 0.4561, 0.3083, 0.7837], ["Ba", 0.4571, 0.0524, 0.6054], ["O", 0.5175, 0.7346, 0.7432], ["Ba", 0.3402, 0.5007, 0.6213], ["O", 0.5689, 0.1745, 0.9131], ["O", 0.6966, 0.7318, 0.8618], ["O", 0.9929, 0.4974, 0.5825]]}, "definitions": "The barrier for holes is the channel's valence edge less the insulator's, and that for electrons is the insulator's conduction edge less the channel's. By our own rule, the glass's valence edge passes over one filled level for every 20 anions, which in oxides usually puts it 0.2 to 0.7 eV under the highest, and with nitrogen can put it further. Its conduction edge passes over up to as many empty levels that are spread over fewer than ten atoms.", "run_times": ["r²SCAN and HSE06 on the channel's crystal (8 atoms): 8 s on 16 vCPUs (Intel Xeon).", "melt, quench and vibrations of the glass with PET-MAD, 6 runs (130 atoms): 1,523 to 2,144 s each on 4 vCPUs (AMD EPYC, Intel Xeon).", "r²SCAN relaxation of the glass in the DFT code, 6 runs (130 atoms): 283 to 1,526 s each on 16 vCPUs (Intel Xeon).", "levels of the glass in the DFT code, once with HSE06 and twice with dielectric-dependent PBE0, 6 runs (130 atoms): 725 to 3,055 s each on 16 vCPUs (Intel Xeon).", "melt and quench of the insulator on the channel with PET-MAD, 10 runs (300 atoms): 898 to 1,646 s each on 16 vCPUs (AMD EPYC, Intel Xeon).", "r²SCAN relaxation of the stack in the DFT code, 10 runs (396 atoms): 366 to 791 s each on 16 vCPUs (AMD EPYC, Intel Xeon)."]}